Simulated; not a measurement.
{"series": "Competing phases: rutile TiO₂ with n times 2 Dy for Ti and 1 O vacancy, in the lowest arrangement found, stress-free", "what_changes": "the share", "about": "These values are gathered from the members' own records, and the series may have further members that aren't given here. A pair of members is compared in the methods that have both. The methods disagree on it if two put it in opposite orders, each by more than any stated margin, and it's otherwise too close to tell if one is within that margin. Signs are counted likewise. A percentage is null where the mean size is within the margin. Agreement between methods doesn't show that they're right.", "quantities": [{"quantity": "the anatase phase's energy over the rutile one's, in meV per formula unit"}, {"quantity": "the brookite phase's energy over the rutile one's, in meV per formula unit", "methods_and_checks": [{"for": ["n = 0"], "about": "DFT in VASP at 0 K, in small ordered cells, from structures that the learned potential PET-MAD proposed. Each functional has its own relaxations, but for HSE06, which is on the r²SCAN+rVV10 structures. Of the checks against measurements that bear on such cells, r²SCAN+rVV10 passed none and missed 1, as the members' records say. Every method here puts undoped anatase, brookite and α-PbO₂-type TiO₂ below rutile, though all three are measured to lie above it."}, {"for": ["n = 1 in 16 formula units, Ti₁₄Dy₂O₃₁", "n = 1 in 8 formula units, Ti₆Dy₂O₁₅"], "about": "DFT in VASP at 0 K, in small ordered cells, from structures that the learned potential PET-MAD proposed. Each functional has its own relaxations, but for HSE06, which is on the r²SCAN+rVV10 structures. Of the checks against measurements that bear on such cells, r²SCAN+rVV10 passed none and missed 1, as the members' records say. A doped cell is one arrangement in one shape of cell, either of which can decide the sign of a change. Every method here puts undoped anatase, brookite and α-PbO₂-type TiO₂ below rutile, though all three are measured to lie above it."}], "members": [{"member": "n = 0", "PBEsol": -41.3, "HSE06": -40.8}, {"member": "n = 1 in 16 formula units, Ti₁₄Dy₂O₃₁", "note": "As the cell repeats, its added Dy atoms form endless rows of sites under 4.7 Å apart. The rutile cell is partly rebuilt, since its framework has 1 bond that the ideal phase lacks. The brookite cell ends in another form in the LDA than in r²SCAN+rVV10 and PBEsol, so their values are for different structures, in which some distances differ by about 1.8 Å or more, even at one volume. The brookite cell is partly rebuilt, since in r²SCAN+rVV10, PBEsol and the LDA its framework has 1 bond that the ideal phase lacks. ", "PBEsol": -54.6, "HSE06": -67.8}, {"member": "n = 1 in 8 formula units, Ti₆Dy₂O₁₅", "note": "As the cell repeats, its added Dy atoms form endless sheets of sites under 4.7 Å apart. From some starts the learned potential relaxed the rutile cell into another structure, which it put about 96 meV per formula unit lower, so that cell is probably only metastable. The brookite cell ends in another form in PBEsol than in r²SCAN+rVV10 and the LDA, so their values are for different structures, in which some distances differ by about 1.5 Å or more, even at one volume. From some starts the learned potential relaxed the brookite cell into another structure, which it put about 85 meV per formula unit lower, so that cell is probably only metastable. The brookite cell is partly rebuilt, since in r²SCAN+rVV10 and the LDA its framework has 5 bonds that the ideal phase lacks. The brookite cell is partly rebuilt, since in PBEsol its framework has 2 bonds that the ideal phase lacks. The functionals end in different forms of the brookite cell, whose framework's bonds number 49 in r²SCAN+rVV10, 44 in PBEsol and 49 in the LDA. HSE06's energy for the brookite cell isn't for the form that r²SCAN+rVV10 kept, but for another of that functional's relaxed forms, which HSE06 puts 97 meV per formula unit lower. ", "PBEsol": -122.6, "HSE06": -157.2}], "agreement": {"margin": 1.5, "all methods": {"on_each_member's_sign": {"agree": 3, "disagree": 0}, "on_each_pair's_order": {"agree": 3, "disagree": 0}}}}, {"quantity": "the α-PbO₂-type phase's energy over the rutile one's, in meV per formula unit", "methods_and_checks": [{"for": ["n = 0"], "about": "DFT in VASP at 0 K, in small ordered cells, from structures that the learned potential PET-MAD proposed. Each functional has its own relaxations, but for HSE06, which is on the r²SCAN+rVV10 structures. Of the checks against measurements that bear on such cells, r²SCAN+rVV10 passed none and missed 1, as the members' records say. Every method here puts undoped anatase, brookite and α-PbO₂-type TiO₂ below rutile, though all three are measured to lie above it."}, {"for": ["n = 1 in 16 formula units, Ti₁₄Dy₂O₃₁", "n = 1 in 12 formula units, Ti₁₀Dy₂O₂₃", "n = 1 in 8 formula units, Ti₆Dy₂O₁₅"], "about": "DFT in VASP at 0 K, in small ordered cells, from structures that the learned potential PET-MAD proposed. Each functional has its own relaxations, but for HSE06, which is on the r²SCAN+rVV10 structures. Of the checks against measurements that bear on such cells, r²SCAN+rVV10 passed none and missed 1, as the members' records say. A doped cell is one arrangement in one shape of cell, either of which can decide the sign of a change. Every method here puts undoped anatase, brookite and α-PbO₂-type TiO₂ below rutile, though all three are measured to lie above it."}], "members": [{"member": "n = 0", "PBEsol": -22.4, "HSE06": -6.2}, {"member": "n = 1 in 16 formula units, Ti₁₄Dy₂O₃₁", "note": "As the cell repeats, its added Dy atoms form endless rows of sites under 4.7 Å apart. The rutile cell is partly rebuilt, since its framework has 1 bond that the ideal phase lacks. The α-PbO₂-type cell ends in another form in the LDA than in r²SCAN+rVV10 and PBEsol, so their values are for different structures, in which some distances differ by about 0.6 Å or more, even at one volume. The α-PbO₂-type cell may be better seen as another phase, since in the LDA 2 of its Ti's octahedra have twisted into trigonal prisms. The α-PbO₂-type cell is partly rebuilt, since in r²SCAN+rVV10 and PBEsol its framework has 6 bonds that the ideal phase lacks. The α-PbO₂-type cell is partly rebuilt, since in the LDA its framework has 8 bonds that the ideal phase lacks. ", "PBEsol": -46.1, "HSE06": -33.4}, {"member": "n = 1 in 12 formula units, Ti₁₀Dy₂O₂₃", "note": "As the cell repeats, its added Dy atoms form endless sheets of sites under 4.7 Å apart. The rutile cell ends in another form in the LDA than in r²SCAN+rVV10 and PBEsol, so their values are for different structures, in which some distances differ by about 0.5 Å or more, even at one volume. The rutile cell is partly rebuilt, since in r²SCAN+rVV10 and PBEsol its framework has 1 bond that the ideal phase lacks. The rutile cell is partly rebuilt, since in the LDA its framework has 2 bonds that the ideal phase lacks. The α-PbO₂-type cell ends in another form in PBEsol than in r²SCAN+rVV10 and the LDA, so their values are for different structures, in which some distances differ by about 1.9 Å or more, even at one volume. The α-PbO₂-type cell is partly rebuilt, since in r²SCAN+rVV10 its framework has 5 bonds that the ideal phase lacks. The α-PbO₂-type cell is partly rebuilt, since in PBEsol its framework has 2 bonds that the ideal phase lacks. The α-PbO₂-type cell is partly rebuilt, since in the LDA its framework has 7 bonds that the ideal phase lacks. HSE06's energy for the α-PbO₂-type cell isn't for the form that r²SCAN+rVV10 kept, but for another of that functional's relaxed forms, which HSE06 puts 29 meV per formula unit lower. ", "PBEsol": -75.2, "HSE06": -62.8}, {"member": "n = 1 in 8 formula units, Ti₆Dy₂O₁₅", "note": "As the cell repeats, its added Dy atoms form endless sheets of sites under 4.7 Å apart. From some starts the learned potential relaxed the rutile cell into another structure, which it put about 96 meV per formula unit lower, so that cell is probably only metastable. The α-PbO₂-type cell ends in another form in PBEsol than in the LDA, so their values are for different structures, in which some distances differ by about 0.6 Å or more, even at one volume. From some starts the learned potential relaxed the α-PbO₂-type cell into another structure, which it put about 80 meV per formula unit lower, so that cell is probably only metastable. The α-PbO₂-type cell is partly rebuilt, since in r²SCAN+rVV10, PBEsol and the LDA its framework has 4 bonds that the ideal phase lacks. ", "PBEsol": -95.8, "HSE06": -65.6}], "agreement": {"margin": 1.5, "all methods": {"on_each_member's_sign": {"agree": 4, "disagree": 0}, "on_each_pair's_order": {"agree": 6, "disagree": 0}}}}]}